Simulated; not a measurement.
{"formula": "TlC4O2F2", "space_group": "P-1", "property": "band gap", "method": {"name": "HSE06, without phonons or spin–orbit coupling, but for the values that name the coupling", "program": "dft"}, "notes": ["HSE06's band edges were sought on its k-mesh, at points where the ground state's bands lie at or near their edges, and where its own levels pointed to a narrower gap. So a place that symmetry doesn't fix is usually taken from those bands, and is only rough.", "The change that spin–orbit coupling makes to the gap is from HSE06 made self-consistent with it.", "In our tests on five halides of Tl or Pb, HSE06's gap with the coupling was 0.4 to 1.0 eV narrower than the measured one.", "Coordinates of k are in the reciprocal axes of the conventional cell."], "values": {"band_gap_eV": 4.04, "gap_type": "indirect", "valence_top_at": "zone-boundary point k = (0, 0.5, −0.5)", "conduction_bottom_at": "zone-boundary point k = (0.5, −0.5, 0)", "least_direct_gap_eV": 4.15, "least_direct_gap_at": "near k = (−0.5, 0.37, 0.16)", "band_gap_with_spin_orbit_eV": 3.97, "least_direct_gap_with_spin_orbit_eV": 4.08}, "structure": {"cell": {"a": 3.692, "b": 6.804, "c": 10.156, "alpha": 106.77, "beta": 93.74, "gamma": 92.96}, "sites": [["Tl", "2i", 0.1755, 0.2871, 0.0914], ["C", "2i", 0.3844, 0.8856, 0.5819], ["C", "2i", 0.4, 0.7943, 0.4417], ["C", "2i", 0.4643, 0.1912, 0.7979], ["C", "2i", 0.484, 0.0934, 0.6446], ["O", "2i", 0.3353, 0.3637, 0.8352], ["O", "2i", 0.4247, 0.9088, 0.1226], ["F", "2i", 0.2568, 0.7672, 0.656], ["F", "2i", 0.288, 0.5954, 0.3912]], "relaxed_in": "r²SCAN", "starting_structure": "a measured one from the Crystallography Open Database"}, "ground_state": {"method": "r²SCAN", "program": "dft", "energy_above_hull_meV_per_atom": 264, "band_gap_eV": 3.15, "band_gap_with_spin_orbit_eV": 3.1, "magnetic_order": "none"}, "notes_on_the_results": {"on_the_method": {"known_error": "In our tests on crystals other than halides to which it gave 4 to 6 eV, HSE06 missed 14 measured band gaps by 0.4 eV on average, nearly always too narrow, and 28 edges of absorption by as much, either way."}}, "run_times": {"this_property": ["HSE06 single point with band energies, 2 runs (18 atoms): 17 s (24 k-points, bands at 1 k-point) and 20 s (30 k-points, bands at 8 k-points) on 16 vCPUs (AMD EPYC).", "HSE06+SOC single point with band energies (18 atoms, 24 k-points, bands at 1 k-point): 2.8 min on 16 vCPUs (AMD EPYC).", "Together these used 55 vCPU-minutes."]}}